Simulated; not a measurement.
{"formula": "MnPtSi", "space_group": "P-6m2", "property": "magnetic ground state among collinear orders", "method": {"name": "r²SCAN", "program": "dft", "known_error": "On metals of V to Ni other than oxides and halides in our tests, it told rightly whether a magnet has a net moment or is an antiferromagnet in 82 of 96, made strong magnets' net moments 14% too large on average, and gave moments to 13 of 22 that have no magnetic order. Its competing phases and elements may have used any of our builds. Put on one zero, their energies agreed within 0.13 meV per atom in nine of ten, but about one magnetic run in fifty ended in another state."}, "notes": ["The moments are spins alone, and a site's is that within a sphere whose radius is about 0.4 of its atom's shortest bond.", "The values with spin–orbit coupling rest on a further run, with no atom moved and the spins started along c. All the others leave it out.", "Moments that are too large can reverse the polarisation's sign, as they do in iron.", "In our tests r²SCAN made most magnetic metals' net moments too large, a few by over half. A weak moment can be several times too large, and even a large one may not be real.", "r²SCAN's large moments on Mn made several metals' volumes over 5% too large in our tests."], "caution": "Some of these results are doubtful; see the notes after them.", "structure": {"cell": {"a": 4.134, "c": 2.952}, "sites": [["Mn", "1a", 0, 0, 0], ["Pt", "1d", "1/3", "2/3", 0.5], ["Si", "1f", "2/3", "1/3", 0.5]], "relaxed_in": "r²SCAN", "starting_structure": "a calculated one from the Alexandria database"}, "values": {"magnetic_order": "ferromagnetic", "kind_of_order_is_decided_in_this_method": true, "net_moment_μB_per_formula_unit": 3.72, "magnetisation_T": 0.99, "site_moments_μB": {"Mn": 3.9, "Pt": 0.05, "Si": -0.11}, "spin_polarisation_at_fermi_level_percent": -39, "with_spin_orbit": {"sizes_of_spin_moments_μB": {"Mn": 3.9}, "net_spin_moment_μB_per_formula_unit": 3.73}, "without_it_on_the_same_k_points": {"sizes_of_spin_moments_μB": {"Mn": 3.9}, "net_spin_moment_μB_per_formula_unit": 3.73}, "list_of_orders": [{"order": "parallel spins", "energy_meV_per_magnetic_atom": 0}, {"order": "spins opposed in none of the Mn–Mn pairs at 2.93 Å and 1/3 at 4.14 Å", "energy_meV_per_magnetic_atom": 29}, {"order": "spins opposed in half of the Mn–Mn pairs at 2.93 Å and none at 4.14 Å", "energy_meV_per_magnetic_atom": 91}, {"order": "spins opposed in none of the Mn–Mn pairs at 2.93 Å and 2/3 at 4.14 Å", "energy_meV_per_magnetic_atom": 98}, {"order": "spins opposed in all of the Mn–Mn pairs at 2.93 Å and 2/3 at 4.14 Å", "energy_meV_per_magnetic_atom": 188}]}, "measured": ["Measured on MnPtSi (Pnma): saturation moment per atom 0.9667 μB (powder, in a saturating field, 1.8 K, SQUID magnetometry).", "Measured on MnPtSi (orthorhombic TiNiSi-type, Pnma): saturation moment per atom 1 μB (in a saturating field, 2 K, pulsed-field magnetisation up to 600 kOe)."], "ground_state": {"method": "r²SCAN", "program": "dft", "energy_above_hull_meV_per_atom": 73}, "notes_on_the_results": {"notes": ["By their coarse meshes of k-points, the list's energies can be several meV off.", "The polarisation is averaged over about 0.1 eV, and is negative since it favours the minority spin.", "The crystal lies 73 meV per atom above another structure of this formula, one built by analogy with a form of MnNiSi, in space group Pnma.", "This is the lowest state found from seven collinear starts. The list's distances and energies, per Mn, are from rougher runs with fewer k-points, on the structure relaxed from parallel spins. With the two compared states relaxed and with the full k-points, the best other state lies 23 meV per Mn higher. The best other state turns over less often than the simplest orders do, as with two layers up and two down, or unevenly, as with one spin in four. Against parallel spins, the lowest of the simplest lies at +78 meV per Mn with the full k-points. The list leaves out further states, from +130 up."]}}